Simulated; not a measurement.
{"formula": "Ag8Al3", "space_group": "C2/m", "property": "relaxed structure and formation energy", "method": {"name": "r²SCAN", "program": "dft", "known_error": "On alloys and other crystals with few anions or none in our tests, it missed measured formation enthalpies by 0.05 eV per atom and volumes by 1.5% on average. Its competing phases and elements may have used any of our builds. Put on one zero, their energies agreed within 0.13 meV per atom in nine of ten, but about one magnetic run in fifty ended in another state."}, "notes": ["DFT took every step of the relaxation. No distortion of lower symmetry was looked for, except any that an order of spins or orbitals brings, so the crystal may be unstable against one.", "The hull is built from a list of measured and predicted phases of these elements, in the same method. Most of those were relaxed by a learned potential and then loosely by DFT, which in a few left the potential's cell as it was.", "In our tests the cohesive energies of 22 transition metals missed by 0.4 eV per atom on average, and a compound carries its elements' errors in proportion.", "The states at the Fermi level are averaged over about 0.1 eV.", "A label such as Ag1 counts that element's sites, in the structure's order.", "The formation energy is relative to fcc Ag and fcc Al."], "caution": "Some of these results are doubtful; see the notes after them.", "values": {"formation_energy_eV_per_atom": -0.034, "energy_above_hull_meV_per_atom": 28, "cohesive_energy_eV_per_atom": 3.1, "band_gap_eV": 0.0, "states_at_fermi_level_per_eV_per_atom": 0.27, "unenhanced_sommerfeld_coefficient_mJ_per_K2_per_mol_of_atoms": 0.64, "density_g_per_cm3": 8.6, "volume_Å3_per_atom": 16.57, "magnetic_order": "none", "dimensions_of_bonding": 3, "is_polar": false, "nearest_neighbours_Å": {"Ag–Al": 2.79}, "neighbours": {"Ag1": "4 Al (2 at 2.79, 1 at 2.95 and 1 at 2.97 Å) and 8 Ag (2 at 2.84, 4 at 2.85 and 2 at 2.91 Å) [cuboctahedron]", "Ag2": "4 Al (2 at 2.79, 1 at 2.94 and 1 at 2.97 Å) and 8 Ag at 2.84 to 2.90 Å [cuboctahedron]", "Ag3": "5 Al (2 at 2.80, 2 at 2.83 and 1 at 2.96 Å) and 7 Ag at 2.81 to 2.91 Å [cuboctahedron]", "Ag4": "4 Al (2 at 2.83 and 2 at 2.84 Å) and 8 Ag at 2.85 to 2.91 Å [cuboctahedron]", "Al1": "12 Ag at 2.79 to 2.97 Å [cuboctahedron]", "Al2": "11 Ag at 2.79 to 2.97 Å and 1 Al at 2.97 Å [cuboctahedron]"}, "lowest_mixture_of_other_formulas": [{"formula": "Ag3Al", "space_group": "R3", "share_of_atoms": 0.909, "formation_energy_eV_per_atom": -0.064, "structure_is_from": "the Materials Project"}, {"formula": "AgAl", "space_group": "Pmmn", "share_of_atoms": 0.091, "formation_energy_eV_per_atom": -0.043, "structure_is_from": "Alexandria"}], "energy_above_that_mixture_meV_per_atom": 28, "lower_form_from_a_second_start": {"space_group": "C2/m", "cell": {"a": 10.942, "b": 3.036, "c": 11.712, "beta": 110.36}, "sites": [["Ag", "4i", 0.1884, 0, 0.2864], ["Ag", "4i", 0.2836, 0, 0.9099], ["Ag", "4i", 0.3766, 0, 0.5338], ["Ag", "4i", 0.4556, 0, 0.1762], ["Al", "2a", 0, 0, 0], ["Al", "4i", 0.0932, 0, 0.6511]]}}, "structure": {"cell": {"a": 9.262, "b": 3.869, "c": 10.552, "beta": 105.37}, "sites": [["Ag", "4i", 0.1842, 0, 0.2747], ["Ag", "4i", 0.2788, 0, 0.9111], ["Ag", "4i", 0.3695, 0, 0.5443], ["Ag", "4i", 0.4536, 0, 0.1828], ["Al", "2a", 0, 0, 0], ["Al", "4i", 0.095, 0, 0.6376]], "relaxed_in": "r²SCAN", "before_relaxation": {"source": "a calculated one from the Alexandria database", "space_group": "C2/m", "cell": {"a": 9.424, "b": 3.881, "c": 10.669, "beta": 105.15}, "sites": [["Ag", "4i", 0.186, 0, 0.2754], ["Ag", "4i", 0.2805, 0, 0.9118], ["Ag", "4i", 0.3704, 0, 0.5439], ["Ag", "4i", 0.4541, 0, 0.1832], ["Al", "2a", 0, 0, 0], ["Al", "4i", 0.0933, 0, 0.6383]]}}, "notes_on_the_results": {"notes": ["Started from a learned potential's guess instead, DFT relaxes the crystal into another form, with space group C2/m and 16.58 Å³ per atom, which is 7 meV per atom lower.", "Neighbours in that form: Ag1 has 3 Al (2 at 2.71 and 1 at 3.27 Å) and 9 Ag at 2.86 to 3.04 Å. Ag2 has 3 Al (2 at 2.70 and 1 at 3.02 Å) and 9 Ag at 2.86 to 3.04 Å. Ag3 has 4 Al (2 at 2.75 and 2 at 2.76 Å) and 9 Ag at 2.88 to 3.25 Å. Ag4 has 4 Al (2 at 2.73 and 2 at 2.74 Å) and 9 Ag at 2.86 to 3.34 Å. Al1 has 10 Ag (4 at 2.70, 4 at 2.74 and 2 at 3.27 Å) and 2 Al at 3.04 Å. Al2 has 9 Ag at 2.71 to 3.02 Å and 2 Al at 3.04 Å.", "The other values and the later notes are of the crystal, and not of that form.", "Another structure of this formula, one built by analogy with a form of Au₈Al₃, in space group R-3c, lies 11 meV per atom below the crystal. That structure has a formation energy of −0.045 eV per atom and 16.7 Å³ per atom, and is listed with 44 atoms in its primitive cell. On its own mesh of k-points, that structure's gap is zero in r²SCAN.", "No lower state came from starting with parallel spins."]}, "run_times": {"relaxation_and_ground_state": ["The learned potential PET-MAD, first guess at the structure, which DFT may not use (11 atoms): 11 s on 4 vCPUs (Intel Xeon).", "r²SCAN single point, 4 runs (11 atoms): from 7 s (225 k-points, light settings) to 25 s (60 k-points, spin-polarised) on 4 vCPUs, summing to 62 s.", "r²SCAN single point, 6 runs (11 atoms): from 5 s (200 k-points, spin-polarised, light settings) to 14 s (480 k-points) on 16 vCPUs, summing to 54 s.", "r²SCAN relaxation, 5 runs (11 atoms): from 7 s (98 k-points, 4 steps) to 21 s (540 k-points, 7 steps) on 16 vCPUs (AMD EPYC), summing to 63 s.", "r²SCAN single point with band energies (11 atoms, 288 k-points, bands at 341 k-points): 11 s on 16 vCPUs (AMD EPYC).", "Together these used 39 vCPU-minutes."]}}